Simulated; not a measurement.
{"formula": "Mn3O4", "space_group": "I4_1/amd", "property": "the elastic constants, and the bulk, shear and Young's moduli, in a hybrid", "method": {"name": "small strains in a hybrid, starting from the crystal as relaxed in HSEsol", "program": "dft", "run_in": "HSEsol", "as_run": ["The DFT code strained the relaxed crystal in HSEsol. Its stresses aren't corrected for its coarse k-mesh, since r²SCAN may not hold this insulator's state."], "in_general": "The crystal is strained slightly along each independent direction, in the hybrid that relaxed it and its own magnetic order. Each cell's atoms are relaxed on a coarse k-mesh, and r²SCAN's change of stress on a fine one corrects for that, except in a magnetic or correlated insulator, or where a strain nearly closes r²SCAN's gap. The moduli are Hill's means at 0 K. The DFT code relaxes the crystal and each strained cell's atoms, and gives the stresses. Our own scripts combine them and fit the constants."}, "caution": "Some of these results are doubtful; see the notes after them.", "structure": {"origin_choice": 2, "cell": {"a": 5.702, "c": 9.383}, "sites": [["Mn", "4a", 0, 0.75, 0.125], ["Mn", "8d", 0, 0, 0.5], ["O", "16h", 0, 0.0285, 0.2579]], "relaxed_in": "HSEsol", "starting_structure": "a measured one from the Crystallography Open Database"}, "values": {"bulk_modulus_in_GPa": 154, "shear_modulus_in_GPa": 53, "Young's_modulus_in_GPa": 144}, "notes_on_the_results": {"notes": ["The DFT code strained the relaxed crystal in HSEsol. Its stresses aren't corrected for its coarse k-mesh, since r²SCAN may not hold this insulator's state.", "Elastic constants in GPa (atoms relaxed under strains of about 1%, x along a and y in the plane of a and b, averaged over magnetic domains): C₁₁ = 295, C₁₂ = 92.1, C₁₃ = 114, C₃₃ = 181, C₄₄ = 56.9, C₆₆ = 27.3.", "A polycrystal, by Hill's mean: bulk modulus 154 GPa, shear modulus 53.4 GPa, Young's modulus 144 GPa, Poisson's ratio 0.34."]}, "run_times": {"this_calculation": ["HSEsol relaxation in a fixed cell for the elastic constants, 7 runs (14 atoms, 32 k-points, spin-polarised): from 4.5 min (1 step) to 13 min (5 steps) on 16 vCPUs, summing to 52 min."]}}